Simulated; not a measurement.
{"formula": "Li8P2S", "space_group": "Immm", "property": "Bader charges", "method": {"name": "r²SCAN, with Bader's analysis of the density", "program": "our DFT code", "known_error": "In our tests on over 100 crystals, our DFT code's and VASP's mean charges of an element differed by 0.01 e in the median, and by about 0.3 e at most, in perchlorates, where our DFT code's match a calculation with all the electrons."}, "notes": ["A Bader charge is not an oxidation state: in a salt it's usually smaller, and in an alloy it also counts how the atoms share the space.", "Our own script averages the atoms' charges, and gives any maximum of the density on a bond between two like atoms of a non-metal or metalloid to those atoms.", "The remaining notes are on the crystal's structure and ground state.", "The gap in r²SCAN is typically 20 to 30% too narrow, by our tests."], "structure": {"cell": {"a": 4.19, "b": 5.758, "c": 12.715}, "sites": [["Li", "4g", 0, 0.272, 0], ["Li", "4i", 0, 0, 0.1931], ["Li", "8l", 0, 0.239, 0.3505], ["P", "4j", 0.5, 0, 0.3247], ["S", "2b", 0, 0.5, 0.5]], "relaxed_in": "r²SCAN", "starting_structure": "a calculated one from the Alexandria database"}, "values": {"mean_charges_e": {"Li": 0.86, "P": -2.53, "S": -1.84}, "mean_basin_volumes_Å3": {"Li": 3.6, "P": 43.0, "S": 38.5}}, "ground_state": {"method": "r²SCAN", "program": "our DFT code", "energy_above_hull_meV_per_atom": 47, "magnetic_order": "none"}, "run_times": {"this_property": ["Our DFT code, r²SCAN single point with Bader charges (11 atoms, 243 k-points): 8 s on 4 vCPUs (Intel Xeon)."]}}